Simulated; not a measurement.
{"film": "amorphous SiOₓ with x = 1.75", "guest": "Nb", "method": "Plane-wave PAW DFT in our DFT code, at Γ, in fixed periodic cells with one added atom of the guest. Many starts were proposed by a learned potential, and r²SCAN found every structure here, with a cutoff of 330 eV, coarse grids and a held total spin. Energies are single points at those structures, with a free spin and the program's search for lower electronic states, in r²SCAN, r²SCAN+rVV10 and PBEsol at 570 eV, and in HSE06 and DD-PBE0 at 510 eV. (The cutoffs are smooth, and the program's warnings quote their upper ends, 10% higher.) Another method may prefer another site, spin or path than r²SCAN's. DD-PBE0 is PBE0 with 1/ε∞ of exact exchange, here 0.43. A full shell with a wide gap was tested for a magnetic state only in r²SCAN. There is no spin–orbit coupling, and no thermal or zero-point term. A cell's highest filled and lowest empty Kohn–Sham levels are given where they lie at the guest, shifted for its images, which can put them outside the gap.", "cells": "The film is modelled by 5 periodic cells, with no surface, which were chosen from 12 for a low energy and a wide gap. Each was built from chosen groups, with no dangling bond, by Wooten, Winer and Weaire's bond switching on our own rough springs, at a chosen 2.2 g/cm³, so its chemistry is assumed, and a deposited film has more defects. The learned potential PET-MAD-S 1.6 then relaxed each, with or without a brief anneal, and kept whichever of 30 or more local disturbances lowered it, and r²SCAN+rVV10 relaxed it to zero stress. This record uses 2 of them.", "check_against_measurements": "We found no measured energy of solution or charge level to check these against. Ten ions' bonds in silica, two silicate glasses and As₂Se₃ were a mean of 3.7% from those in X-ray absorption, and mostly too long, which missed our mark of 3%. The measured ions have compensating charges nearby, which these lack, and six are in a glass of another composition.", "known_errors": "Cells scatter by a median 0.14 eV, and in 10 trials another seed's first search moved the stablest energy by a mean of 0.15 eV (each about 6% of a typical one), and at worst by 0.65 eV. In cells four times as large, 9 energies at charge +1 moved by a mean of 0.02 eV (about 1%), 16 at +2 by 0.10 eV (2%), and 10 at higher charges by 0.25 eV (5%), and at worst by 0.53 eV. About a tenth of charged sites have a potential that is centred away from the guest, and can be further off. VASP's r²SCAN, at the same structures, differed from 21 energies of solution by a mean of 0.04 eV (1.5%). A search twice as hard found a site over 0.1 eV lower for 16 of 81 charges, and ended that much higher for 3. Real films have rarer and deeper sites, and other defects, than a few small cells do, and their density may differ.", "film_alone": {"atoms_in_a_cell": {"Si": 40, "O": 70}, "density_g_per_cm3": 2.28, "r²SCAN_permittivity_at_Γ_as_a_median_of_three_cells": {"static": 4.16, "optical": 2.35}, "gap_at_Γ_eV": {"r²SCAN": 4.88, "r²SCAN+rVV10": 4.83, "PBEsol": 4.38, "HSE06": 5.78, "DD-PBE0": 8.06}}, "definitions": "An energy of solution is that of moving one atom from its own crystal (bcc Nb, relaxed in each semilocal method on a dense mesh), or from the vacuum, to the lowest site found in a cell. Any electrons go to or from the middle of that method's gap. A real contact sets another Fermi level, and each eV higher adds the charge × 1 eV, so a negative energy needn't mean that the metal dissolves. A charge is the whole cell's, and needn't be the guest's oxidation state. Its images are corrected by Kumagai and Oba's scheme. Charges from 0 to +3 were tried. A learned potential relaxed over 100 starts in a cell, in its voids and its bonds, and at each charge r²SCAN relaxed the lowest few and some others. The guest replaces no atom, so a slow reaction with the film could end lower. A charge has values only if r²SCAN leaves no loose electron, hole or spin in the film in at least half of the cells, though the film's own bonds may take up or give a pair of electrons. A level under 0 or over the gap lies in a band. Two of the film's atoms count as bonded up to 0.33 Å over their covalent radii's sum, unless both are Si, Ge, B or P and they share two or more N, O or C neighbours. A bond is listed as broken or made only if their distance also changes by over 0.5 Å, and a metal's contacts with metals, Si or Ge aren't listed.", "stablest_charge_at_mid-gap": {"r²SCAN": "0", "r²SCAN+rVV10": "0", "PBEsol": "0", "HSE06": "0", "DD-PBE0": "+1"}, "its_mean_energy_of_solution_eV": {"from_its_crystal": {"r²SCAN": 4.05, "r²SCAN+rVV10": 3.97, "PBEsol": 4.39}, "from_the_free_atom": {"r²SCAN": -2.37, "r²SCAN+rVV10": -2.79, "PBEsol": -3.31, "HSE06": -2.02, "DD-PBE0": -1.92}}, "references'_moments_μB": {"the_free_atom": 5.0}, "mean_charge_levels_over_the_valence_edge_eV": {"r²SCAN": {"+3/+2": -0.5, "+2/+1": 1.44, "+1/0": 2.19}, "r²SCAN+rVV10": {"+3/+2": -0.5, "+2/+1": 1.44, "+1/0": 2.18}, "PBEsol": {"+3/+2": -0.25, "+2/+1": 1.08, "+1/0": 1.65}, "HSE06": {"+3/+2": 0.07, "+2/+1": 2.06, "+1/0": 2.78}, "DD-PBE0": {"+3/+2": 1.15, "+2/+1": 3.48, "+1/0": 4.24}}, "methods_agree_on": {"the_stablest_charge": false, "the_sign_from_its_crystal": true, "the_sign_from_the_free_atom": true}, "by_charge": {"0": {"mean_from_its_crystal_eV": {"r²SCAN": 4.05, "r²SCAN+rVV10": 3.97, "PBEsol": 4.39}, "mean_from_the_free_atom_eV": {"r²SCAN": -2.37, "r²SCAN+rVV10": -2.79, "PBEsol": -3.31, "HSE06": -2.02, "DD-PBE0": -1.7}, "r²SCAN_lowest_sites": {"cell 1": {"from_its_crystal_eV": 4.17, "film's_bonds_changed": {"broken": {"Si–O": 2}, "made": {"Si–O": 1}}, "neighbours_Å": "O 1.94, O 1.98, O 2.24, Si 2.47, O 2.53", "cell's_moment_μB": 1.0, "guest's_Hirshfeld_moment_μB": 0.81, "highest_filled_level": {"over_the_film's_valence_edge_eV": 2.39, "share_on_the_guest": 0.32}, "lowest_empty_level": {"over_the_film's_valence_edge_eV": 3.73, "share_on_the_guest": 0.55}, "atoms_within_3.6_Å_of_the_guest_xyz": "O 0.38 0.32 -1.87; O 1.00 -1.63 0.49; O -0.72 2.11 0.27; Si -2.25 -0.80 0.64; O -0.07 0.83 2.38; Si -2.09 1.51 -0.66; Si -0.17 2.37 1.78; O -3.11 0.78 0.81; Si 1.25 -3.15 0.08; Si -0.03 0.71 -3.38"}, "cell 2": {"from_its_crystal_eV": 3.92, "film's_bonds_changed": {"broken": {"Si–O": 1}}, "neighbours_Å": "O 1.96, O 2.44, O 2.52, Si 2.54", "cell's_moment_μB": 3.0, "guest's_Hirshfeld_moment_μB": 2.4, "highest_filled_level": {"over_the_film's_valence_edge_eV": 2.58, "share_on_the_guest": 0.64}, "lowest_empty_level": {"over_the_film's_valence_edge_eV": 4.11, "share_on_the_guest": 0.66}, "atoms_within_3.6_Å_of_the_guest_xyz": "O -0.34 -0.06 -1.93; O -1.20 0.21 2.11; O 1.55 -1.15 1.63; Si -1.15 2.26 -0.09; Si -2.38 1.21 1.47; O -1.21 -2.88 -1.00; Si 0.53 -2.15 2.53; O -0.16 -3.11 1.44; O -3.36 0.16 0.68; Si -1.17 -0.23 -3.29"}}}, "+1": {"mean_from_its_crystal_eV": {"r²SCAN": 4.3, "r²SCAN+rVV10": 4.2, "PBEsol": 4.93}, "mean_from_the_free_atom_eV": {"r²SCAN": -2.13, "r²SCAN+rVV10": -2.56, "PBEsol": -2.77, "HSE06": -1.91, "DD-PBE0": -1.92}, "r²SCAN_lowest_sites": {"cell 1": {"from_its_crystal_eV": 4.43, "charge_correction_in_that_eV": 0.4, "film's_bonds_changed": "none", "neighbours_Å": "O 2.18, O 2.29, O 2.32, O 2.72", "cell's_moment_μB": 4.0, "guest's_Hirshfeld_moment_μB": 3.07, "highest_filled_level": {"over_the_film's_valence_edge_eV": 1.51, "share_on_the_guest": 0.76}, "lowest_empty_level": {"over_the_film's_valence_edge_eV": 3.08, "share_on_the_guest": 0.66}, "atoms_within_3.6_Å_of_the_guest_xyz": "O -1.41 1.56 0.55; O 2.25 -0.24 -0.34; O 0.12 -2.32 -0.04; O -0.49 -1.41 -2.27; Si -0.55 2.52 1.66; Si 2.95 0.28 1.10; O -2.95 0.38 -1.11; Si -2.55 1.89 -0.63; O -0.83 -1.94 2.48; Si -0.17 -2.85 -1.60; Si 0.00 -2.93 1.50; O 2.63 1.84 1.33; Si 1.57 3.03 0.85; O 2.57 -0.73 2.30"}, "cell 2": {"from_its_crystal_eV": 4.16, "charge_correction_in_that_eV": 0.38, "film's_bonds_changed": {"broken": {"Si–O": 1}}, "neighbours_Å": "O 1.86, O 2.35, O 2.45, Si 2.62", "cell's_moment_μB": 2.0, "guest's_Hirshfeld_moment_μB": 1.79, "highest_filled_level": {"over_the_film's_valence_edge_eV": 0.29, "share_on_the_guest": 0.75}, "lowest_empty_level": {"over_the_film's_valence_edge_eV": 1.64, "share_on_the_guest": 0.67}, "atoms_within_3.6_Å_of_the_guest_xyz": "O -0.36 0.00 -1.83; O -1.10 0.25 2.06; O 1.49 -1.07 1.62; Si -1.17 2.35 -0.04; Si -2.37 1.23 1.50; O -1.24 -2.82 -0.96; O -0.18 -3.02 1.45; Si 0.54 -2.11 2.56; O -3.34 0.20 0.70; Si -1.20 -0.16 -3.26"}}}, "+2": {"mean_from_its_crystal_eV": {"r²SCAN": 5.3, "r²SCAN+rVV10": 5.18, "PBEsol": 6.04}, "mean_from_the_free_atom_eV": {"r²SCAN": -1.12, "r²SCAN+rVV10": -1.58, "PBEsol": -1.66, "HSE06": -1.08, "DD-PBE0": -1.37}, "r²SCAN_lowest_sites": {"cell 1": {"from_its_crystal_eV": 5.26, "charge_correction_in_that_eV": 1.53, "film's_bonds_changed": "none", "neighbours_Å": "O 2.21, O 2.23, O 2.23, O 2.46, O 2.47", "cell's_moment_μB": 3.0, "guest's_Hirshfeld_moment_μB": 2.53, "highest_filled_level": {"over_the_film's_valence_edge_eV": -0.35, "share_on_the_guest": 0.74}, "lowest_empty_level": {"over_the_film's_valence_edge_eV": 1.58, "share_on_the_guest": 0.71}, "atoms_within_3.6_Å_of_the_guest_xyz": "O -0.89 1.76 1.00; O 0.32 -2.17 0.35; O -0.11 -1.24 -1.85; O 2.46 -0.06 0.04; O -2.40 0.41 -0.41; Si -2.17 2.04 -0.07; Si 0.13 -2.75 -1.22; O -0.55 1.04 -3.02; O -1.48 2.76 -1.33; Si 0.28 -2.80 1.92; Si -0.24 -0.51 -3.38; O -0.52 -1.79 2.88; Si 3.20 0.42 1.48; Si -0.21 2.86 2.13"}, "cell 2": {"from_its_crystal_eV": 5.34, "charge_correction_in_that_eV": 1.47, "film's_bonds_changed": "none", "neighbours_Å": "O 2.23, O 2.29, O 2.33, O 2.33, O 2.57", "cell's_moment_μB": 3.0, "guest's_Hirshfeld_moment_μB": 2.52, "highest_filled_level": {"over_the_film's_valence_edge_eV": -0.55, "share_on_the_guest": 0.79}, "lowest_empty_level": {"over_the_film's_valence_edge_eV": 1.35, "share_on_the_guest": 0.74}, "atoms_within_3.6_Å_of_the_guest_xyz": "O -1.32 -0.10 -1.79; O 0.62 -1.62 -1.49; O 1.52 -0.83 1.55; O -1.20 -1.43 1.40; O -0.74 2.36 0.71; Si -0.46 -1.23 -2.72; Si -1.60 -0.44 2.65; O -0.22 0.21 3.21; O -2.44 0.77 1.97; Si 1.59 -2.50 1.30; Si -0.68 -3.03 1.05; Si 1.40 0.10 2.97; O 2.98 -0.60 -1.36; Si 2.26 -2.03 -1.47; Si -2.18 2.33 1.58"}}}, "+3": {"mean_from_its_crystal_eV": {"r²SCAN": 8.25, "r²SCAN+rVV10": 8.1, "PBEsol": 8.47}, "mean_from_the_free_atom_eV": {"r²SCAN": 1.83, "r²SCAN+rVV10": 1.34, "PBEsol": 0.77, "HSE06": 1.74, "DD-PBE0": 1.51}, "r²SCAN_lowest_sites": {"cell 1": {"from_its_crystal_eV": 8.42, "charge_correction_in_that_eV": 3.44, "film's_bonds_changed": "none", "neighbours_Å": "O 2.10, O 2.12, O 2.17, O 2.25, O 2.31, O 2.48", "cell's_moment_μB": 2.0, "guest's_Hirshfeld_moment_μB": 1.67, "highest_filled_level": {"over_the_film's_valence_edge_eV": -2.51, "share_on_the_guest": 0.67}, "lowest_empty_level": {"over_the_film's_valence_edge_eV": -1.05, "share_on_the_guest": 0.71}, "atoms_within_3.6_Å_of_the_guest_xyz": "O -2.07 -0.19 -0.34; O 0.41 0.07 2.08; O 0.57 -0.83 -1.93; O -1.16 1.90 0.32; O 0.42 -2.27 0.05; O 2.22 0.89 0.65; Si 1.54 1.35 2.08; Si -2.61 1.45 -0.48; Si 0.69 -2.50 -1.58; O -2.02 -2.59 0.66; Si -0.58 -3.11 1.13; Si -2.91 -1.68 -0.33; O 0.65 2.67 1.96; O 0.50 1.56 -2.96; Si -0.25 -1.03 3.23; Si -0.35 3.29 0.87; Si 0.99 0.08 -3.33; O -0.06 -2.49 2.52"}, "cell 2": {"from_its_crystal_eV": 8.08, "charge_correction_in_that_eV": 3.31, "film's_bonds_changed": "none", "neighbours_Å": "O 2.15, O 2.17, O 2.19, O 2.23, O 2.28, O 2.29", "cell's_moment_μB": 2.0, "guest's_Hirshfeld_moment_μB": 1.63, "highest_filled_level": {"over_the_film's_valence_edge_eV": -1.9, "share_on_the_guest": 0.69}, "lowest_empty_level": {"over_the_film's_valence_edge_eV": -0.31, "share_on_the_guest": 0.68}, "atoms_within_3.6_Å_of_the_guest_xyz": "O -0.85 -1.37 1.43; O -1.01 1.86 -0.48; O 0.94 -0.98 -1.71; O 0.83 1.74 1.12; O 1.93 -1.10 0.53; O -1.72 -1.28 -0.81; Si 0.07 2.99 0.26; Si 2.13 -1.92 -0.93; Si -2.14 -2.06 0.60; O -1.15 -0.07 -2.92; O 0.01 0.36 3.12; Si 1.37 1.13 2.63; Si -2.47 -0.54 -2.10; Si 2.93 -0.25 1.62; Si 0.27 -0.76 -3.26; Si -0.57 -1.17 3.11; Si -2.36 2.24 -1.47; O -3.13 0.82 -1.54"}}}}, "doubts": ["Some of these results are doubtful; see the notes after them."], "notes_on_the_results": {"doubts": ["No lower charge than the stablest was tried.", "At charge 0, the cells' sites rank quite differently in PBEsol than in r²SCAN, so the mean there is probably too high, and its levels unsure."]}, "run_times": ["the guest's starting places, by geometry alone, 2 runs: 13 s each on 4 vCPUs (AMD EPYC 9755).", "relaxations with a learned potential, and not DFT, 16 runs (111 atoms): 5 to 19 s each on one shared H100.", "relaxations at each charge, in r²SCAN at the searches' cutoff, in our DFT code, 2 runs (111 atoms): 210 to 223 s each on one H100.", "single points in r²SCAN, then r²SCAN+rVV10, then PBEsol, with the search for lower states, in our DFT code, 10 runs (110 to 111 atoms): 52 to 586 s each on 8 vCPUs (AMD EPYC, AMD EPYC 9755).", "single points in HSE06, then DD-PBE0, with the search for lower states, in our DFT code, 2 runs (110 atoms): 16 to 18 s each on one H200.", "single points in HSE06, then DD-PBE0, with the search for lower states, in our DFT code, 8 runs (111 atoms): 34 to 50 s each on one H100.", "relaxations of the film with the guest taken out, in r²SCAN at the searches' cutoff, in our DFT code, 2 runs (110 atoms): 247 to 331 s each on 4 vCPUs (AMD EPYC 9755).", "single points in r²SCAN, with the search for lower states, in our DFT code (110 atoms): 81 s on 8 vCPUs (AMD EPYC 9755).", "the free atom in r²SCAN, in our DFT code (1 atoms): 62 s on 8 vCPUs (AMD EPYC).", "the free atom in r²SCAN+rVV10, in our DFT code (1 atoms): 88 s on 8 vCPUs (AMD EPYC).", "the free atom in PBEsol, in our DFT code (1 atoms): 135 s on 8 vCPUs (AMD EPYC).", "the free atom in HSE06, in our DFT code (1 atoms): 79 s on 8 vCPUs (AMD EPYC).", "the free atom in DD-PBE0, in our DFT code (1 atoms): 216 s on 8 vCPUs (AMD EPYC 9755).", "the guest's own crystal, relaxed in r²SCAN, in our DFT code (1 atoms): 11 s on 8 vCPUs (AMD EPYC).", "the guest's own crystal, relaxed in r²SCAN+rVV10, in our DFT code (1 atoms): 13 s on 8 vCPUs (AMD EPYC).", "the guest's own crystal, relaxed in PBEsol, in our DFT code (1 atoms): 10 s on 8 vCPUs (AMD EPYC)."]}